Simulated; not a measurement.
{"formula": "PN2H", "space_group": "P2_12_12_1", "property": "relaxed structure and formation energy", "method": {"name": "r²SCAN", "program": "dft", "known_error": "On compounds other than oxides and halides in our tests, it missed measured formation enthalpies by 0.06 eV per atom and volumes by 1.6% on average. Its competing phases and elements may have used any of our builds. Put on one zero, their energies agreed within 0.13 meV per atom in nine of ten, but about one magnetic run in fifty ended in another state."}, "notes": ["A learned potential took the relaxation's first steps, and DFT finished it. No distortion of lower symmetry was looked for, except any that an order of spins or orbitals brings, so the crystal may be unstable against one.", "The hull is built from a list of measured and predicted phases of these elements, in the same method. Most of those were relaxed by a learned potential and then loosely by DFT, which in a few left the potential's cell as it was.", "The formation energy leaves out zero-point energy, which matters with so much hydrogen, and in our tests those of compounds rich in N–H bonds lay 0.06 to 0.19 eV per atom below their measured enthalpies.", "A label such as N1 counts that element's sites, in the structure's order.", "The formation energy is relative to black P (measured enthalpies usually start from red P or else from white P, which lies higher), N₂ molecules and H₂ molecules.", "The gap in r²SCAN is typically 20 to 30% too narrow, by our tests."], "structure": {"cell": {"a": 4.682, "b": 4.697, "c": 7.045}, "sites": [["P", "4a", 0.0191, 0.2395, 0.3849], ["N", "4a", 0.1473, 0.4827, 0.2359], ["N", "4a", 0.2134, 0.8986, 0.9894], ["H", "4a", 0.1467, 0.5492, 0.6944]], "relaxed_in": "r²SCAN", "before_relaxation": {"source": "a calculated one from the Materials Project", "space_group": "P2_12_12_1", "cell": {"a": 4.674, "b": 4.69, "c": 7.025}, "sites": [["P", "4a", 0.0214, 0.2389, 0.3846], ["N", "4a", 0.1467, 0.4816, 0.2342], ["N", "4a", 0.2092, 0.8975, 0.9879], ["H", "4a", 0.1463, 0.5479, 0.6918]]}}, "values": {"formation_energy_eV_per_atom": -0.477, "energy_above_hull_meV_per_atom": 0, "cohesive_energy_eV_per_atom": 4.3, "band_gap_eV": 5.4, "gap_is_direct": true, "least_direct_gap_eV": 5.4, "density_g_per_cm3": 2.57, "volume_Å3_per_atom": 9.68, "magnetic_order": "none", "dimensions_of_bonding": 3, "is_polar": false, "nearest_neighbours_Å": {"N–H": 1.02, "P–N": 1.59}, "neighbours": {"P": "4 N (2 at 1.59, 1 at 1.66 and 1 at 1.67 Å)", "N1": "1 H at 1.02 Å and 2 P at 1.66 and 1.67 Å (P–N–P 131°)", "N2": "2 P at 1.59 Å (127° apart)", "H": "1 N at 1.02 Å, facing 1 N at 2.24 Å (N–H···N 146°)"}, "lowest_mixture_of_other_formulas": [{"formula": "P3N5", "space_group": "C2/c", "share_of_atoms": 0.5, "formation_energy_eV_per_atom": -0.421, "structure_is_from": "the Materials Project"}, {"formula": "P3N9H12", "space_group": "P2_1/c", "share_of_atoms": 0.5, "formation_energy_eV_per_atom": -0.427, "structure_is_from": "the Materials Project"}], "energy_above_that_mixture_meV_per_atom": -52}, "notes_on_the_results": {"notes": ["Through its 4 N, P shares corners with 4 P (P–N–P 127 to 131°).", "Another structure of this formula, one from the Materials Project in space group I2_12_12_1, lies 4 meV per atom above the crystal, which counts as a tie, and has nearly the same volume.", "The relaxed crystal is itself among the listed phases, one from the Materials Project, and the Materials Project or the COD lists a sample in its space group.", "No moments survive from a start with parallel spins.", "The band gap is direct, at Γ."]}, "run_times": {"relaxation_and_ground_state": ["r²SCAN single point, 2 runs (16 atoms): 9 s (72 k-points, spin-polarised) and 17 s (240 k-points) on 4 vCPUs (AMD EPYC).", "r²SCAN relaxation (16 atoms, 72 k-points, 7 steps): 18 s on 4 vCPUs (AMD EPYC).", "r²SCAN single point with band energies (16 atoms, 72 k-points, bands at 102 k-points): 8 s on 16 vCPUs (AMD EPYC).", "r²SCAN single point with band energies (16 atoms, 72 k-points, bands at 4 k-points): 5 s on 4 vCPUs (AMD EPYC).", "Together these used 5.4 vCPU-minutes."]}}